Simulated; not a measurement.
{"formula": "Tl2BiPuSe4", "space_group": "P2/m", "property": "effective masses", "method": {"name": "r²SCAN+rVV10 without spin–orbit coupling or phonons, as the bare bands' conductivity masses, averaged over each edge's carriers at 300 K", "program": "The DFT code and BoltzTraP2 26.3.1"}, "notes": ["A carrier's mass is the harmonic mean over directions.", "The distance to the next band is the least at one k-point, among the states within 0.1 eV of the edge.", "The moments are held in their order, which a real crystal may have lost at 300 K. Another order, even of nearly the same energy, can halve or double a heavy mass.", "Values are capped at 50 mₑ. A heavier mass is only rough, and the interpolation's noise can make it far too light.", "In reality an actinide's 5f bands are much changed by spin–orbit coupling and by correlation, which are left out, so the figures for any edge that is made of them are only a rough guide.", "The remaining notes are on the crystal's structure and ground state.", "A partly filled 5f shell has several states in r²SCAN, and a calculation can end in one that is up to 0.1 eV per atom above the lowest, with another gap and another ranking of the magnetic orders.", "r²SCAN puts the filled 5f levels of plutonium too high and the empty ones too low, so the real gap may be much wider than r²SCAN's.", "With spin–orbit coupling a gap in r²SCAN+rVV10 is usually too narrow, so it needn't be nearer the real one than the gap without.", "r²SCAN+rVV10 can choose the wrong magnetic order, or give one to a crystal that really has none."], "caution": "Some of these results are doubtful; see the notes after them.", "values": {"electron_mass_mₑ": 0.33, "electron_masses_by_direction_mₑ": {"at 4° from [101]": 0.21, "along b": 0.26, "at 9° from [10−1]": 1.7}, "electron_density_of_states_mass_mₑ": 0.48, "effective_density_of_conduction_states_at_300_K_per_cm3": 8.3e+18, "distance_to_the_next_conduction_band_of_its_spin_eV": 0.17, "hole_mass_mₑ": 29, "hole_masses_by_direction_mₑ": {"at 12° from [10−1]": 14, "along b": 46, "at 7° from [101]": "over 50"}, "hole_density_of_states_mass_mₑ": 13, "effective_density_of_valence_states_at_300_K_per_cm3": 1.1e+21, "distance_to_the_next_valence_band_of_its_spin_eV": 0.0}, "structure": {"cell": {"a": 7.355, "b": 4.272, "c": 7.963, "beta": 108.11}, "sites": [["Tl", "1a", 0, 0, 0], ["Tl", "1e", 0.5, 0.5, 0], ["Bi", "1f", 0, 0.5, 0.5], ["Pu", "1g", 0.5, 0, 0.5], ["Se", "2m", 0.2412, 0, 0.7148], ["Se", "2n", 0.2664, 0.5, 0.2881]], "relaxed_in": "r²SCAN+rVV10", "starting_structure": "a calculated one from the Alexandria database"}, "ground_state": {"method": "r²SCAN+rVV10", "program": "dft", "energy_above_hull_meV_per_atom": 0, "magnetic_order": "antiferromagnetic"}, "notes_on_the_results": {"notes": ["Spin–orbit coupling, which is left out, takes much of r²SCAN+rVV10's gap, so the real masses may be far from these, and even several times lighter.", "Holes: 14.2 mₑ at 12° from [10−1], 46.5 along b and 93 at 7° from [101], with a harmonic mean of 29.2. Their density-of-states mass, with all bands and valleys, is 12.8 mₑ. At the edge's own wavevector, the next band of its spin lies 0.04 eV lower. Among the states within 0.1 eV of the edge, that vertical distance falls to zero.", "HSE06 puts a band edge in another valley, so the masses may differ from these.", "The magnetic cell is twice as large as the crystal's primitive cell. That folds the bands, so the next band can be the same one, brought from another wavevector.", "The interpolation failed our checks on a uniform k-mesh of 135 points, so these masses are from one of 336, with any finer points near the band edges.", "A check of the slopes at some points suggests that the interpolation makes the holes about 9% too heavy.", "The remaining notes are on the crystal's structure and ground state.", "The ground state's moments on plutonium are the spins alone, without the orbital moments that spin–orbit coupling brings. The real moments on plutonium, and their order, may be quite different, or they may vanish."], "on_the_method": {"known_error": "We have no test on magnets or on bands as narrow as its holes', whose masses depend strongly on the functional, and whose real carriers often hop as small polarons."}}, "run_times": {"this_property": ["r²SCAN+rVV10 single point with band energies, 14 runs (16 atoms, 84 k-points, spin-polarised): from 68 s (bands at 95 k-points) to 8.7 min (bands at 320 k-points) on 16 vCPUs, summing to 73 min.", "BoltzTraP2, band interpolation and Boltzmann transport (16 atoms, 14 bands, 774 irreducible k-points): 26 s on 4 vCPUs (AMD EPYC).", "BoltzTraP2, band interpolation and Boltzmann transport (16 atoms, 14 bands, 2,155 irreducible k-points): 1.9 min on 32 vCPUs (AMD EPYC).", "Together these used 20 vCPU-hours."]}}